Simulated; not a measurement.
{"formula": "C24H16FeN10Se2", "space_group": "P-1", "property": "effective masses", "method": {"name": "r²SCAN+rVV10 without spin–orbit coupling or phonons, as the bare bands' conductivity masses, averaged over each edge's carriers at 300 K", "program": "The DFT code and BoltzTraP2 26.3.1"}, "notes": ["A carrier's mass is the harmonic mean over directions.", "The distance to the next band is the least at one k-point, among the states within 0.1 eV of the edge.", "Coordinates of k are in the reciprocal axes of the conventional cell."], "caution": "Some of these results are doubtful; see the notes after them.", "structure": {"cell": {"a": 8.001, "b": 8.492, "c": 9.146, "alpha": 81.56, "beta": 71.43, "gamma": 74.87}, "sites": [["Fe", "1a", 0, 0, 0], ["C", "2i", 0.0075, 0.8003, 0.7435], ["C", "2i", 0.2309, 0.1687, 0.7273], ["C", "2i", 0.2913, 0.4814, 0.8731], ["C", "2i", 0.3449, 0.3538, 0.9713], ["C", "2i", 0.3557, 0.8337, 0.9854], ["C", "2i", 0.3811, 0.9549, 0.8588], ["C", "2i", 0.3934, 0.1907, 0.6225], ["C", "2i", 0.3987, 0.5126, 0.2674], ["C", "2i", 0.4204, 0.5487, 0.7535], ["C", "2i", 0.4446, 0.9097, 0.363], ["C", "2i", 0.4516, 0.0302, 0.2428], ["C", "2i", 0.4691, 0.71, 0.0512], ["N", "2i", 0.0034, 0.1343, 0.1484], ["N", "2i", 0.1745, 0.7137, 0.178], ["N", "2i", 0.1827, 0.8297, 0.0661], ["N", "2i", 0.2222, 0.0541, 0.845], ["N", "2i", 0.348, 0.6408, 0.1703], ["H", "2i", 0.1033, 0.2456, 0.7179], ["H", "2i", 0.1488, 0.5319, 0.8862], ["H", "2i", 0.2469, 0.3018, 0.0632], ["H", "2i", 0.289, 0.468, 0.3522], ["H", "2i", 0.3149, 0.8956, 0.4427], ["H", "2i", 0.3286, 0.1127, 0.2288], ["H", "2i", 0.3754, 0.6498, 0.6776], ["H", "2i", 0.3892, 0.2873, 0.5316], ["Se", "2i", 0.02, 0.6969, 0.5834]], "relaxed_in": "r²SCAN+rVV10", "starting_structure": "a measured one from the Crystallography Open Database"}, "values": {"electron_mass_mₑ": 3.7, "electron_masses_by_direction_mₑ": {"at 24° from the normal to the bc plane": 2.8, "at 16° from [01−1]": 3.5, "at 16° from [110]": 5.7}, "electron_density_of_states_mass_mₑ": 3.9, "effective_density_of_conduction_states_at_300_K_per_cm3": 1.9e+20, "conduction_bottom_at": "zone-boundary point k = (0.5, 0, 0.5)", "distance_to_the_next_conduction_band_eV": 0.26, "hole_mass_mₑ": 7.3, "hole_masses_by_direction_mₑ": {"at 3° from [011]": 3.0, "at 7° from the normal to the bc plane": 19, "at 10° from [01−1]": 40}, "hole_density_of_states_mass_mₑ": 9.7, "effective_density_of_valence_states_at_300_K_per_cm3": 7.6e+20, "valence_top_at": "zone-boundary point k = (0.5, 0, 0.5)", "distance_to_the_next_valence_band_eV": 0.11}, "ground_state": {"method": "r²SCAN+rVV10", "program": "dft", "energy_above_hull_meV_per_atom": 263, "magnetic_order": "none"}, "notes_on_the_results": {"notes": ["The gap of these bands, 1.40 eV, is well under HSE06's with spin–orbit coupling, 2.45, so their edges may be other states than the real ones, or have other shapes.", "The remaining notes are on the crystal's structure and ground state.", "In our tests on crystals of molecules, so narrow a gap in r²SCAN+rVV10 was typically 40 to 50% narrower than HSE06's."], "on_the_method": {"known_error": "We have no test on crystals of molecules or on bands as narrow as its electrons' and holes', whose masses depend strongly on the functional, and whose real carriers often hop as small polarons."}}, "run_times": {"this_property": ["r²SCAN+rVV10 single point with band energies, 5 runs (53 atoms, 3×3×3 k-mesh): from 16 s (bands at 50 k-points) to 44 s (bands at 320 k-points) on 16 vCPUs, summing to 2.8 min.", "BoltzTraP2, band interpolation and Boltzmann transport (53 atoms, 4 bands, 375 irreducible k-points): 4 s on 4 vCPUs (AMD EPYC).", "Together these used 45 vCPU-minutes."]}}